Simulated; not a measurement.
{"material": "amorphous SiO₂/largely crystalline HfO₂ with an oxide layer of 50% Al and 50% B", "family": "dipole layers between amorphous silica and largely crystalline hafnia", "design": {"dopant": "Al", "codopant": "B", "share": 50}, "added_cations_1e14_per_cm2": {"Al": 3.63, "B": 3.63}, "method": "Learned potentials made this structure. NEP89 quenched the two films, and PET-MAD relaxed them, and then, with every mass set to 25 u, melted the middle of the stack at 5000 K, held it at 3200 K for 4.5 ps, cooled it to 1400 K in 9 ps and then to 100 K, and relaxed it. r²SCAN at 500 eV (PAW, Γ point, dipole correction) then relaxed it for up to 12 steps, towards 0.12 eV/Å. Atoms tagged 0 stayed where the potentials put them, and those tagged 2 moved as one body. The undoped stacks' and crystalline oxides' values were calculated beforehand in the DFT code, with the same PAW files. A threshold shift is the vacuum step of a blank, which is the same stack with a layer of HfO₂, less this stack's.", "check_against_measurements": "This method missed its check: for six elements, differences between mean shifts were 0.32 V off, where 0.25 was allowed and predicting no change gives 0.44. That supports a large change's direction, and not its size. The other quantities are unchecked. Measured with Al alone, in other stacks: +40 mV for each 10¹⁴/cm² (Suarez-Segovia et al., IEEE Electron Device Letters), and +0.12 V for 0.56 nm of its oxide (Zheng et al., IEEE Transactions on Electron Devices, 2022). No measured shift was compared for B.", "limits": "There is no silicon channel, gate metal or fixed charge, and the layer was put at the interface by hand. The potentials have no explicit long-range electrostatics. PET-MAD's energies favour large dipoles more than r²SCAN's do, so it probably exaggerates differences between layers. The slab's free faces can set its gap. The melt's height is fixed by an assumed volume for each oxide, which the added thickness mostly repeats.", "note": "This is one small glass. Its step scatters from glass to glass by 0.6 to 1.2 V, depending on the layer, so only the mean of many is a prediction. A state's shares are as the DFT code divides it among the atoms, and another division would give other shares.", "zero_of_the_shifts": "The blank only adds HfO₂ to HfO₂, which should shift nothing, yet its vacuum step lies 0.26 ± 0.05 V from that of the stack with no layer, for an unknown cause. So the zero of these shifts is unsure by about that much, and those from the blank were mostly more negative than the measured ones.", "threshold_shift_of_all_cells_V": {"mean": 0.003, "standard_error": 0.094, "cells": 128, "mean_from_the_stack_with_no_layer": 0.268}, "r2SCAN": {"vacuum_step_hafnia_less_silica_eV": -1.193, "slab_gap_eV": 4.398, "highest_filled_state_shares": {"O": 0.95, "Si": 0.0, "Hf": 0.05, "B": 0.0, "Al": 0.0}, "lowest_empty_state_shares": {"O": 0.38, "Si": 0.0, "Hf": 0.61, "B": 0.0, "Al": 0.01}, "threshold_shift_V": -0.097, "largest_force_left_eV_per_angstrom": 0.105, "dopants": {"Al": {"effective_coordination_number": 4.01, "oxygen_bond_angstrom": 1.803, "share_of_its_oxygens_on_Si": 0.38, "share_of_its_oxygens_on_Hf": 0.62}, "B": {"effective_coordination_number": 2.9, "oxygen_bond_angstrom": 1.368, "share_of_its_oxygens_on_Si": 0.36, "share_of_its_oxygens_on_Hf": 0.45}}, "Si_O_Si_bridges": 41, "oxygens_on_one_Si": 14, "O_O_bonds": 0}, "structure_from_the_learned_potentials": {"cell_angstrom": [10.5, 10.5, 28.0], "elements": "O O O Si O Si Si Si Si O O O Si O O Si O O Si O Si O O Si O Si O Si O Si O O O O O Si O O Si O Si O O O O O O Si O O O O O O O Si O Si Si Si Si O Si O O O O O Si O O O O Hf O Hf Hf O O O O O O O O O Hf Hf O O O Hf O Hf O O O O Hf O Hf O O O Hf O Hf Hf O O O O Hf Hf Hf O Hf Hf O Hf O O O Hf Hf Hf O O O Hf O Hf O O O O O O O O Hf O O O O O O O B B O O O Al O Al O O Al O O B Al B", "tags": "10100111100101111100001100001000111111010101001000010001111010110101010022122122122221112121112222212211211121221221111211112212122111212111122211111111111111111111", "positions_angstrom": [[2.431, 4.871, 10.244], [8.64, 5.703, 7.357], [2.513, 9.848, 8.828], [5.654, 4.928, 6.547], [6.681, 10.021, 8.656], [6.107, 0.992, 8.94], [2.261, 4.854, 14.291], [2.645, 3.903, 11.535], [1.396, 4.693, 9.007], [6.353, 4.644, 7.994], [8.553, 8.902, 7.239], [3.1, 0.14, 11.703], [1.719, 0.686, 8.338], [9.593, 1.843, 11.048], [3.506, 4.75, 15.365], [8.332, 10.002, 13.43], [3.782, 2.799, 11.275], [9.271, 6.12, 15.064], [2.967, 1.622, 5.769], [2.766, 3.223, 5.458], [8.082, 9.222, 8.736], [2.188, 3.916, 7.827], [7.523, 7.939, 9.607], [0.421, 2.525, 10.494], [8.873, 7.211, 5.21], [7.969, 4.474, 8.204], [9.904, 9.843, 5.198], [2.728, 4.519, 6.411], [1.268, 6.836, 17.032], [0.227, 0.651, 5.739], [0.451, 7.987, 6.579], [4.494, 1.259, 5.275], [1.256, 3.08, 11.746], [9.093, 10.157, 9.592], [8.12, 4.596, 9.834], [3.182, 8.382, 9.074], [1.321, 1.481, 9.655], [6.152, 6.076, 10.738], [8.563, 2.838, 5.816], [5.288, 1.118, 12.595], [8.208, 5.837, 5.786], [7.312, 1.649, 9.841], [2.876, 1.287, 7.363], [7.973, 10.485, 11.92], [8.455, 3.114, 7.43], [5.592, 3.574, 5.682], [1.344, 3.531, 14.492], [9.53, 8.482, 6.025], [0.432, 0.506, 7.354], [6.58, 5.996, 5.739], [1.726, 0.815, 5.076], [2.595, 7.956, 10.509], [4.114, 5.325, 6.673], [0.811, 6.047, 8.366], [7.326, 1.817, 5.4], [6.862, 3.998, 13.955], [4.831, 0.912, 9.906], [4.227, 1.25, 11.375], [6.043, 7.627, 10.256], [1.43, 6.865, 7.113], [8.47, 0.796, 10.609], [1.761, 5.754, 5.962], [7.469, 5.196, 11.227], [0.152, 3.774, 9.488], [8.563, 4.352, 5.13], [8.098, 3.457, 14.926], [5.712, 1.647, 7.514], [4.814, 8.066, 9.271], [5.797, 2.002, 5.943], [8.413, 6.15, 12.144], [2.737, 7.598, 7.744], [9.898, 2.016, 5.435], [8.205, 3.084, 21.11], [9.679, 10.083, 22.495], [6.689, 6.936, 16.982], [9.68, 3.083, 22.495], [1.841, 8.333, 21.391], [6.835, 8.348, 19.216], [0.475, 4.831, 22.862], [2.954, 6.583, 21.107], [0.199, 3.743, 17.197], [5.676, 6.585, 20.913], [8.534, 1.334, 22.923], [3.282, 4.833, 22.921], [8.203, 6.586, 21.111], [5.692, 8.466, 11.68], [5.942, 3.107, 18.616], [7.753, 1.413, 16.236], [0.474, 8.334, 22.865], [7.874, 3.121, 17.517], [5.674, 10.083, 20.914], [8.409, 8.179, 17.502], [2.34, 2.383, 16.32], [5.074, 5.97, 15.924], [0.428, 3.082, 20.907], [5.723, 1.332, 22.87], [2.957, 3.083, 21.106], [8.534, 8.335, 22.923], [4.428, 3.082, 22.497], [5.774, 1.546, 17.064], [7.092, 1.334, 21.399], [3.281, 1.334, 22.92], [2.966, 4.791, 12.828], [7.401, 9.96, 17.213], [7.093, 4.834, 21.397], [9.597, 0.902, 16.538], [5.793, 6.61, 18.807], [2.766, 8.348, 17.273], [0.425, 10.082, 20.908], [6.674, 4.9, 19.285], [0.426, 6.584, 20.908], [8.535, 4.836, 22.922], [0.461, 6.561, 18.817], [7.09, 8.334, 21.4], [1.844, 4.831, 21.391], [4.271, 9.448, 18.002], [4.396, 2.648, 15.976], [5.954, 10.188, 18.608], [1.585, 4.873, 19.232], [4.425, 10.082, 22.498], [5.555, 4.323, 16.895], [5.396, 9.579, 13.761], [3.878, 2.949, 18.254], [9.034, 4.472, 16.608], [1.842, 1.333, 21.391], [9.679, 6.584, 22.494], [4.131, 6.606, 17.784], [5.723, 4.832, 22.867], [1.421, 1.214, 19.207], [4.426, 6.582, 22.497], [5.678, 3.082, 20.913], [0.302, 10.215, 15.533], [9.186, 6.135, 17.917], [9.83, 8.639, 18.814], [3.281, 8.333, 22.919], [5.557, 3.235, 14.434], [0.474, 1.334, 22.862], [6.759, 1.375, 19.35], [4.352, 0.947, 14.822], [3.815, 7.634, 15.473], [1.792, 2.989, 18.302], [2.953, 10.083, 21.107], [8.203, 10.084, 21.11], [5.722, 8.333, 22.872], [1.798, 8.282, 19.246], [6.634, 5.671, 14.364], [9.704, 8.412, 16.025], [7.449, 8.447, 13.451], [4.997, 0.435, 13.763], [1.592, 2.35, 15.119], [7.636, 0.509, 14.468], [7.058, 4.014, 12.324], [1.39, 6.164, 14.416], [0.736, 9.911, 19.011], [1.362, 9.863, 17.311], [8.111, 6.618, 13.79], [3.063, 8.099, 13.256], [1.23, 1.18, 14.61], [0.341, 7.073, 15.476], [9.851, 9.701, 13.745], [1.733, 8.577, 15.201], [6.125, 8.823, 12.921], [2.992, 8.95, 11.82], [2.861, 8.065, 14.553]]}, "structure_after_r2SCAN": {"cell_angstrom": [10.5, 10.5, 28.0], "elements": "O O O Si O Si Si Si Si O O O Si O O Si O O Si O Si O O Si O Si O Si O Si O O O O O Si O O Si O Si O O O O O O Si O O O O O O O Si O Si Si Si Si O Si O O O O O Si O O O O Hf O Hf Hf O O O O O O O O O Hf Hf O O O Hf O Hf O O O O Hf O Hf O O O Hf O Hf Hf O O O O Hf Hf Hf O Hf Hf O Hf O O O Hf Hf Hf O O O Hf O Hf O O O O O O O O Hf O O O O O O O B B O O O Al O Al O O Al O O B Al B", "tags": "10100111100101111100001100001000111111010101001000010001111010110101010022122122122221112121112222212211211121221221111211112212122111212111122211111111111111111111", "positions_angstrom": [[2.434, 4.918, 10.205], [8.64, 5.703, 7.357], [2.514, 9.859, 8.823], [5.654, 4.928, 6.547], [6.681, 10.021, 8.656], [6.108, 0.996, 8.93], [2.243, 5.074, 14.19], [2.659, 3.962, 11.492], [1.392, 4.697, 8.994], [6.353, 4.644, 7.994], [8.553, 8.902, 7.239], [3.001, 0.269, 11.621], [1.719, 0.686, 8.338], [9.603, 1.859, 11.036], [3.494, 4.948, 15.25], [8.398, 10.123, 13.352], [3.812, 2.878, 11.234], [9.306, 6.302, 14.96], [2.967, 1.622, 5.769], [2.766, 3.223, 5.458], [8.082, 9.222, 8.736], [2.188, 3.916, 7.827], [7.513, 7.94, 9.588], [0.434, 2.541, 10.491], [8.873, 7.211, 5.21], [7.969, 4.474, 8.204], [9.904, 9.843, 5.198], [2.728, 4.519, 6.411], [1.297, 7.079, 16.873], [0.227, 0.651, 5.739], [0.451, 7.987, 6.579], [4.494, 1.259, 5.275], [1.288, 3.111, 11.723], [9.098, 10.176, 9.564], [8.143, 4.632, 9.817], [3.151, 8.384, 9.077], [1.318, 1.489, 9.648], [6.13, 6.096, 10.709], [8.563, 2.838, 5.816], [5.25, 1.141, 12.536], [8.208, 5.837, 5.786], [7.322, 1.683, 9.789], [2.876, 1.287, 7.363], [7.938, 10.534, 11.853], [8.455, 3.114, 7.43], [5.592, 3.574, 5.682], [1.256, 3.811, 14.434], [9.53, 8.482, 6.025], [0.432, 0.506, 7.354], [6.58, 5.996, 5.739], [1.726, 0.815, 5.076], [2.451, 7.993, 10.474], [4.114, 5.325, 6.673], [0.811, 6.047, 8.366], [7.326, 1.817, 5.4], [6.866, 4.119, 13.877], [4.825, 0.935, 9.882], [4.198, 1.314, 11.326], [6.042, 7.659, 10.276], [1.43, 6.865, 7.113], [8.476, 0.834, 10.557], [1.761, 5.754, 5.962], [7.48, 5.263, 11.178], [0.154, 3.78, 9.482], [8.563, 4.352, 5.13], [8.104, 3.6, 14.846], [5.712, 1.647, 7.514], [4.769, 8.099, 9.343], [5.797, 2.002, 5.943], [8.41, 6.256, 12.062], [2.737, 7.598, 7.744], [9.898, 2.016, 5.435], [8.231, 3.366, 20.94], [9.704, 10.365, 22.324], [6.705, 7.146, 16.826], [9.706, 3.365, 22.324], [1.867, 8.614, 21.221], [6.894, 8.619, 19.051], [0.5, 5.113, 22.692], [2.98, 6.864, 20.936], [0.205, 4.006, 17.094], [5.701, 6.866, 20.742], [8.559, 1.616, 22.753], [3.308, 5.115, 22.75], [8.229, 6.868, 20.94], [5.807, 8.498, 11.696], [5.987, 3.368, 18.461], [7.816, 1.641, 16.106], [0.5, 8.615, 22.695], [7.905, 3.352, 17.415], [5.7, 10.365, 20.743], [8.435, 8.418, 17.345], [2.311, 2.611, 16.191], [5.078, 6.144, 15.803], [0.454, 3.364, 20.736], [5.748, 1.614, 22.699], [2.982, 3.365, 20.936], [8.56, 8.617, 22.753], [4.454, 3.364, 22.326], [5.814, 1.743, 16.932], [7.117, 1.616, 21.228], [3.307, 1.616, 22.75], [2.966, 4.897, 12.751], [7.46, 10.204, 17.067], [7.119, 5.116, 21.226], [9.658, 1.136, 16.41], [5.797, 6.914, 18.652], [2.805, 8.583, 17.105], [0.451, 10.364, 20.737], [6.667, 5.191, 19.105], [0.452, 6.865, 20.738], [8.56, 5.118, 22.752], [0.492, 6.826, 18.658], [7.115, 8.616, 21.23], [1.869, 5.113, 21.221], [4.341, 9.613, 17.866], [4.389, 2.785, 15.862], [5.998, 10.459, 18.431], [1.642, 5.153, 19.073], [4.451, 10.364, 22.327], [5.582, 4.485, 16.711], [5.48, 9.669, 13.768], [3.905, 3.154, 18.092], [9.045, 4.716, 16.514], [1.868, 1.615, 21.22], [9.705, 6.865, 22.324], [4.143, 6.796, 17.636], [5.749, 5.114, 22.697], [1.457, 1.471, 19.041], [4.452, 6.864, 22.327], [5.703, 3.364, 20.742], [0.35, 10.454, 15.381], [9.21, 6.392, 17.788], [9.874, 8.901, 18.628], [3.307, 8.615, 22.748], [5.55, 3.351, 14.318], [0.499, 1.616, 22.692], [6.801, 1.637, 19.191], [4.332, 1.035, 14.767], [3.839, 7.816, 15.333], [1.831, 3.26, 18.169], [2.979, 10.365, 20.937], [8.228, 10.366, 20.94], [5.747, 8.615, 22.702], [1.834, 8.541, 19.075], [6.657, 5.794, 14.258], [9.729, 8.64, 15.862], [7.536, 8.565, 13.45], [4.995, 0.495, 13.728], [1.544, 2.609, 15.006], [7.732, 0.663, 14.371], [7.096, 4.078, 12.262], [1.419, 6.424, 14.25], [0.767, 10.177, 18.836], [1.416, 10.115, 17.148], [8.131, 6.753, 13.695], [3.105, 8.295, 13.124], [1.224, 1.445, 14.446], [0.361, 7.297, 15.333], [9.942, 9.873, 13.577], [1.787, 8.827, 15.057], [6.196, 8.913, 12.916], [2.751, 9.103, 11.711], [2.898, 8.263, 14.418]]}, "run_times": ["melt and quench of 2 cells with the learned potential PET-MAD, 64 runs (164 atoms): 2,103 to 6,297 s each on 4 vCPUs (AMD EPYC, Intel Xeon).", "r²SCAN relaxation, 128 runs (164 atoms): 118 to 925 s each on 16 vCPUs (AMD EPYC, Intel Xeon).", "HSE06 single point, 4 runs (164 atoms): 369 to 558 s each on 16 vCPUs (AMD EPYC)."]}